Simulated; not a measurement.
{"formula": "Ca2Pd3GeSi4", "space_group": "P-4m2", "property": "plasma frequency and Fermi velocity", "method": {"name": "r²SCAN", "program": "The DFT code and BoltzTraP2 26.3.1", "known_error": "In our tests on 28 metals, its plasma frequencies missed the measured ones by 13% in the median and were mostly too high, most of all in the magnets Fe and FeSn, at 1.7 and 2.6 times the measured."}, "notes": ["BoltzTraP2 interpolated the bands from 288 irreducible k-points. The sums over the Fermi surface are at 300 K, without spin–orbit coupling. The plasma frequency is Drude's, unscreened. All electrons are taken to have one mean free path λ, which isn't calculated. Correlations that make electrons heavier are left out."], "values": {"plasma_frequency_eV": 4.53, "rms_fermi_velocity_1e5_m_per_s": 6.59, "resistivity_times_mean_free_path_1e-16_ohm_m2": 17.2, "lowest_plasma_frequency_eV": 2.8, "highest_plasma_frequency_eV": 5.18, "resistivity_times_mean_free_path_along_best_axis_1e-16_ohm_m2": 13.5, "resistivity_times_mean_free_path_along_worst_axis_1e-16_ohm_m2": 38.1}, "structure": {"cell": {"a": 4.114, "c": 10.418}, "sites": [["Ca", "2g", 0, 0.5, 0.2558], ["Pd", "1a", 0, 0, 0], ["Pd", "2g", 0, 0.5, 0.6271], ["Ge", "1b", 0.5, 0.5, 0], ["Si", "1c", 0.5, 0.5, 0.5], ["Si", "1d", 0, 0, 0.5], ["Si", "2g", 0, 0.5, 0.8567]], "relaxed_in": "r²SCAN", "starting_structure": "a calculated one from the Alexandria database"}, "ground_state": {"method": "r²SCAN", "program": "dft", "energy_above_hull_meV_per_atom": 75, "magnetic_order": "none"}, "notes_on_the_results": {"notes": ["The plasma frequency is 5.18 eV in the ab plane and 2.80 along c, with a root mean square of 4.53. On their own k-mesh, these sums have 0.32 states per eV and atom at the Fermi level.", "The resistivity times λ is 13.5 × 10⁻¹⁶ Ω m² in the ab plane and 38.1 along c, with a harmonic mean of 17.2."]}, "run_times": {"this_property": ["r²SCAN single point with band energies (10 atoms, 256 k-points, bands at 50 k-points): 19 s on 4 vCPUs (AMD EPYC).", "r²SCAN single point with band energies, 4 runs (10 atoms, 256 k-points): from 11 s (bands at 126 k-points) to 54 s (bands at 288 k-points) on 16 vCPUs, summing to 95 s.", "BoltzTraP2, band interpolation and Boltzmann transport, 3 runs (10 atoms, 5 bands): from 3 s (50 irreducible k-points) to 6 s (288 irreducible k-points) on 4 vCPUs (AMD EPYC), summing to 13 s.", "Together these used 27 vCPU-minutes."]}}